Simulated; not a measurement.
{"property": "capture of carriers at a defect's level", "host": "α-Al₂O₃", "formula": "Al2O3", "space_group": "R-3c", "defect": "C on a site of O next to a vacancy of O", "symbol": "C_O–v_O", "level": "(+3/+2)", "series": ["Capture at the levels of C_O–v_O in α-Al₂O₃", "Capture at the (+3/+2) level of C_O in α-Al₂O₃, alone and with a neighbouring defect", "Capture at the (+3/+2) level of v_O in α-Al₂O₃, alone and with a neighbouring defect"], "method": "Every value is calculated by DFT, and not measured, in our plane-wave PAW DFT code. Each is under its method's name: the screened hybrid HSE06; DD-r²SCAN, which is r²SCAN with a share of 1/ε∞ = 0.322 of unscreened exact exchange; the middle-range hybrid HISS; or plain r²SCAN, whose gap is too narrow. The cell has 190 sites, on r²SCAN's lattice, with one mean-value k-point and smooth cutoffs centred on 510 eV (HSE06 and HISS) and 540 eV (DD-r²SCAN and r²SCAN). Each charge's start came from a search of many sites, shapes and spins in r²SCAN and HSE06, on an earlier build. HSE06 relaxed those starts. To find two states that a downhill path joins, one charge's structure is then given the other charge and relaxed. Each method relaxed both states at those spins, and followed each along the line through the minima, with closed shells kept unpolarised. Lower electronic states were searched for at both minima's structures, and not at the other points. The points take a looser SCF tolerance than the default, which moved a test's energy by under 0.2 meV. Where the carrier leaves its orbital on the defect, the difference of the two curves is extended as a straight line. Levels have Kumagai and Oba's correction (Phys. Rev. B 89, 195205), and count from that method's own band edges. The ions beyond the cell are added, as a second vibration that a point charge displaces, to the relaxation energies, Huang–Rhys factors, light, barriers and cross-sections. Cross-sections follow Alkauskas, Yan and Van de Walle (Phys. Rev. B 90, 075202), on each method's anharmonic curves. All take HSE06's electron–phonon coupling with the bands within 26 meV of the edge, uncorrected for the cell's charge, and a point charge's Sommerfeld factor at HSE06's harmonic mean mass. That analysis is by our own code. There is no spin–orbit coupling, dispersion term, vibrational entropy or narrowing of the gap by vibrations.", "lab_check": {"result": "This kind missed most of the marks that were set before it was compared with measurements. Only its levels passed. The figures are HSE06's, mostly for Si, Ge and GaN, and no gate oxide or silicon nitride was checked.", "levels": "Passed in HSE06 and DD-r²SCAN, and missed in the other two. 55 of 57 were found, and missed by 0.13 eV on average (10% of the gap), and by up to 0.67. DD-r²SCAN's missed by 0.13, HISS's by 0.18 and r²SCAN's by 0.28. Differences within a host missed by 0.14 eV, which is 90% of their mean size, though those over 0.2 eV had the right sign in 93% of pairs. The only three in oxides (Ga₂O₃ and ZnO) were all about 0.4 eV too shallow (34 to 71% of their depth). HSE06's gaps of GaN and AlN are 8% too narrow, and the other hybrids' 5 to 16% too wide. Oxides' gaps may be further off.", "relaxation_energies": "Missed. 20 were too large by 0.17 eV on average (53% of the measured mean), as an offset and not a factor, and the other hybrids' were larger still. In GaN about 0.07 eV of that comes from how the measured ones are defined. Changes within a host were good to 28%, and those over 0.1 eV had the right sign in 96% of pairs. Ten phonon energies were 37% too low, largely as they leave out the ions beyond the cell.", "light": "Missed. All 16 energies were too low, by 0.45 eV on average (17%; DD-r²SCAN's missed by 12% and HISS's by 11%) and by up to 1.3 in ZnO, though changes over 0.2 eV within a host all had the right sign. Ten widths in GaN were within 11% on average, but their order was unreliable.", "cross_sections": "Missed badly. 30 of 44 got a value. The 16 that release under three times their relaxation energy were off by a median factor of 10, and by up to 10⁵. The other 14 were off by a median factor of about 6,000, and by up to 10¹⁰ or more, nearly all too low, as were all 7 at attractive centres.", "barriers": "Missed. The cross-sections' own had a value for only 11, which missed by 0.02 eV on average, or as much as their size. Of the 16 classical barriers on the curves, 8 were under 0.1 eV, and the rest were 0.12 to 2.3 eV. So a high barrier or a small cross-section here doesn't show that the real capture is slow."}, "known_error": "A random sample, of 69 levels of 25 defects, was repeated in HSE06 in a cell about twice as large, at one k-point. In gaps over 2 eV the levels moved by 0.3% of the gap on average, the relaxation energies by 1.5% of their mean and the barriers by 5% of theirs. In narrower gaps those were 1.3%, 7% and 27%, the last mostly in a few cases. Cross-sections typically moved under twofold, but at worst by over 10⁵ (in Ge). By the later, fuller set of those repeats, about one in nine distances between the minima, and one in seven Huang–Rhys factors, moved by 10% or more. Searching 26 crossings in all coordinates changed their barriers by about 20% of their mean, and lowered 5 by over 0.1 eV. In a small cell, VASP's HSE06 repeated 172 sums of the two relaxation energies to 0.3% of their mean in the wider gaps, and to 0.5% in the narrower. In one more it ended in another electronic state, and was 55% higher. A barrier that rests on an extended curve is rough. Searching 61 defects again, with three times the random moves, found a lower state at 7 of their 183 stable charges (4%).", "definitions": "Q is the mass-weighted distance along the straight line from the higher charge's minimum (x = 0) to the lower's (x = 1). A charge's relaxation energy is its energy at the other's structure above its own minimum. Its phonon energy is from the cell's curvature along Q about that minimum, and its Huang–Rhys factor counts the phonons in its relaxation. A barrier on the curves is the least classical energy at which the two states meet, with the carrier at its band's edge. Tunnelling or a crossing off the line can make a real activation energy far lower, and a repulsive centre's field adds to it. Marcus's is (released − λ)²/4λ, for the mean relaxation energy λ, where the two are within twofold. A capture is inverted if it releases more than the final charge's relaxation energy. Light's energies are vertical ones, between the level and that band's edge. They're given where they lie in the gap and both charges keep the carrier on the defect, and don't show that it glows. A width is at half height, for a Gaussian. It takes one vibration along the line for all those in the cell, and so is narrower than they would give wherever soft and stiff ones both take part. A cross-section is for direct capture by many phonons alone, into one final structure, and is the coefficient over √(3kT/m), with the density-of-states mass. It leaves out capture through excited or hydrogen-like states, other vibrations, Auger capture and light, so a real one can be far larger. The carrier is taken to be in its band, though many oxides trap holes by themselves. A host's atom between the sites, with an empty site beside it, has sometimes just swung aside by about 1 Å, with its bonds whole. A small v is a vacancy.", "notes_with_values_in_HSE06_unless_they_name_another_method": ["Some of these results are doubtful; see the notes after them."], "band_gap_eV": {"HSE06": 8.11, "DD-r²SCAN": 10.15, "HISS": 9.45, "r²SCAN": 7.15}, "level_above_valence_band_eV": {"HSE06": 2.16, "DD-r²SCAN": 3.33, "HISS": 2.85, "r²SCAN": 1.42}, "distance_between_the_minima_u½Å": {"HSE06": 1.66, "DD-r²SCAN": 1.73, "HISS": 1.7, "r²SCAN": 1.68}, "longest_move_of_an_atom_Å": {"HSE06": 0.19, "DD-r²SCAN": 0.22, "HISS": 0.2, "r²SCAN": 0.21}, "part_of_each_relaxation_energy_from_ions_beyond_the_cell_eV": 0.39, "states": [{"charge": 3, "net_spin_μB": 1, "structure_in_HSE06": "One C lies between the sites, with 1 O at 1.49 Å and 3 Al at 2.04 to 2.27 Å. A 4-fold site of O is empty, 1.79 Å from the C. A 4-fold site of O is empty, 1.30 Å from the C. The two empty sites are 2.73 Å apart.", "relaxation_energy_eV": {"HSE06": 1.53, "DD-r²SCAN": 1.65, "HISS": 1.64, "r²SCAN": 1.48}, "phonon_energy_meV": {"HSE06": 61, "DD-r²SCAN": 62, "HISS": 62, "r²SCAN": 60}, "Huang_Rhys_factor": {"HSE06": 22.0, "DD-r²SCAN": 24.0, "HISS": 24.0, "r²SCAN": 22.0}}, {"charge": 2, "net_spin_μB": 0, "structure_in_HSE06": "One C lies between the sites, with 1 O at 1.68 Å and 3 Al at 1.96 to 2.12 Å. A 4-fold site of O is empty, 1.85 Å from the C. A 4-fold site of O is empty, 1.13 Å from the C. The two empty sites are 2.73 Å apart.", "relaxation_energy_eV": {"HSE06": 1.59, "DD-r²SCAN": 1.72, "HISS": 1.7, "r²SCAN": 1.58}, "phonon_energy_meV": {"HSE06": 61, "DD-r²SCAN": 61, "HISS": 62, "r²SCAN": 59}, "Huang_Rhys_factor": {"HSE06": 23.0, "DD-r²SCAN": 25.0, "HISS": 25.0, "r²SCAN": 24.0}}], "electron_capture": {"reaction": "C_O–v_O(+3) + e⁻ → C_O–v_O(+2)", "centre": "attractive", "energy_released_eV": {"HSE06": 5.95, "DD-r²SCAN": 6.82, "HISS": 6.6, "r²SCAN": 5.73}, "barrier_on_the_curves_eV": {"HSE06": "over 2.5", "DD-r²SCAN": "over 2.5", "HISS": "over 2.5", "r²SCAN": "over 2.5"}, "Marcus's_barrier_eV": {"HSE06": "over 2.5", "DD-r²SCAN": "over 2.5", "HISS": "over 2.5", "r²SCAN": "over 2.5"}, "emitted_light_eV": {"HSE06": 4.36, "DD-r²SCAN": 5.11, "HISS": 4.89, "r²SCAN": 4.15}, "its_width_at_0_K_eV": {"HSE06": 0.8, "DD-r²SCAN": 0.82, "HISS": 0.82, "r²SCAN": 0.79}, "absorbed_light_that_frees_the_carrier_eV": {"HSE06": 7.47, "DD-r²SCAN": 8.47, "HISS": 8.24}, "doubts_on_the_cross_section": "In HSE06 the capture releases over three times its relaxation energy, where one vibration gives far too little, and other routes usually take over. An attractive centre often captures much faster through its hydrogen-like states.", "direct_multiphonon_cross_section_at_300_K_cm²": {"HSE06": "under 1e-24", "DD-r²SCAN": "under 1e-24", "HISS": "under 1e-24", "r²SCAN": "under 1e-24"}, "in_HSE06": {"coupling_eV_per_u½Å": 0.026, "coupling_taken_at": "C_O–v_O(+2)", "Sommerfeld_factor_at_300_K": 30.0}}, "hole_capture": {"reaction": "C_O–v_O(+2) + h⁺ → C_O–v_O(+3)", "centre": "repulsive", "energy_released_eV": {"HSE06": 2.16, "DD-r²SCAN": 3.33, "HISS": 2.85, "r²SCAN": 1.42}, "barrier_on_the_curves_eV": {"HSE06": 0.08, "r²SCAN": 0.0}, "Marcus's_barrier_eV": {"HSE06": 0.06, "DD-r²SCAN": 0.4, "HISS": 0.21, "r²SCAN": 0.0}, "emitted_light_eV": {"HSE06": 0.64, "DD-r²SCAN": 1.68, "HISS": 1.21}, "its_width_at_0_K_eV": {"DD-r²SCAN": 0.77, "HISS": 0.78}, "absorbed_light_that_frees_the_carrier_eV": {"HSE06": 3.75, "DD-r²SCAN": 5.04, "HISS": 4.55, "r²SCAN": 3.0}, "doubts_on_the_cross_section": "A point charge overstates the repulsion of so heavy or weakly screened a carrier.", "direct_multiphonon_cross_section_at_300_K_cm²": {"HSE06": 3.7e-22, "DD-r²SCAN": "under 1e-24", "HISS": 1.3e-23, "r²SCAN": 1.6e-21}, "in_HSE06": {"coupling_eV_per_u½Å": 0.0065, "coupling_taken_at": "C_O–v_O(+3)", "Sommerfeld_factor_at_300_K": 5.9e-06, "coefficient_at_300_K_cm³_per_s": 3e-15, "cross_section_cm²": {"150 K": 8.5e-24, "450 K": 2.4e-21}, "its_activation_energy_near_300_K_eV": 0.13}}, "agreement_between_methods": {"the_level_lies": {"in the gap's lower half": "HSE06, DD-r²SCAN, HISS and r²SCAN"}, "the_lower_barrier_on_the_curves_is": {"the hole's": "HSE06, DD-r²SCAN, HISS and r²SCAN"}, "the_electron's_capture_is": {"inverted": "HSE06, DD-r²SCAN, HISS and r²SCAN"}, "the_hole's_capture_is": {"inverted": "HSE06, DD-r²SCAN and HISS", "not inverted": "r²SCAN"}, "range_of_λ_among_the_hybrids_as_percent_of_its_mean": 8}, "atoms_in_HSE06": {"orbital_that_takes_the_carrier": "By Löwdin's projections at x = 0.5 and one k-point, which can make like atoms differ, it has 62% on C1 (mostly p), 6% on O6 (mostly p) and 6% on O5 (mostly p), and 1% on the half of the atoms that is furthest from the defect.", "bonds_and_near_distances_that_change_most_Å_from_+3_to_+2": ["Al1–C1 2.275 → 2.053", "O1–C1 1.494 → 1.684", "Al4–Al3 2.913 → 2.771", "Al3–O3 1.969 → 2.087", "Al4–Al1 3.468 → 3.359", "O6–Al8 1.993 → 1.903", "Al1–O7 1.939 → 2.028", "Al1–O8 1.887 → 1.967", "Al2–Al3 3.495 → 3.416"], "shortest_distances_between_a_vacancy's_neighbours_Å": ["Al–Al 2.79 → 2.80 (2.65 in the perfect crystal)", "Al–Al 2.91 → 2.77 (2.79 in the perfect crystal)", "Al–Al 2.87 → 2.87 (2.65 in the perfect crystal)", "Al–Al 2.96 → 2.97 (2.79 in the perfect crystal)", "Al–Al 3.02 → 3.01 (2.79 in the perfect crystal)", "Al–Al 3.05 → 3.10 (2.79 in the perfect crystal)"], "columns": "atom | place at x = 0, in Å from the defect's middle | move to x = 1, in Å | moments at x = 0 and 1, in μB | Bader charges likewise", "nearest_atoms": ["C1 | -0.13 -0.50 -0.03 | 0.05 0.07 0.17 | 0.57 0.00 | -1.06 -1.74", "O1 | -0.27 -1.72 -0.87 | 0.04 -0.04 0.00 | 0.08 0.00 | -1.46 -1.48", "Al1 | -1.24 -0.58 1.95 | 0.00 0.02 -0.13 | 0.05 0.00 | 2.56 2.55", "Al2 | -1.23 -0.60 -2.04 | 0.03 -0.01 0.09 | 0.01 0.00 | 2.56 2.56", "Al3 | 1.42 0.80 -0.24 | 0.04 -0.08 -0.02 | 0.05 0.00 | 2.54 2.52", "Al4 | 1.38 -2.07 0.23 | -0.03 0.07 -0.01 | 0.03 0.00 | 2.56 2.55", "Al5 | -1.18 2.26 0.37 | 0.01 -0.03 0.01 | 0.00 0.00 | 2.58 2.57", "Al6 | 1.30 0.92 2.54 | -0.02 0.00 -0.03 | 0.00 0.00 | 2.57 2.57", "Al7 | -1.19 2.33 -2.50 | 0.00 -0.01 0.01 | 0.00 0.00 | 2.57 2.57", "O2 | -0.38 3.33 -1.05 | 0.00 -0.01 0.00 | 0.00 0.00 | -1.73 -1.73", "O3 | 0.51 1.96 1.07 | 0.01 0.03 0.03 | 0.00 0.00 | -1.73 -1.72", "O4 | -2.49 2.14 -1.07 | -0.01 0.00 0.01 | 0.00 0.00 | -1.73 -1.73", "O5 | 2.06 -0.71 -1.09 | 0.07 -0.01 -0.07 | 0.06 0.00 | -1.71 -1.74", "O6 | -2.06 0.84 1.10 | -0.09 0.06 0.04 | 0.06 0.00 | -1.71 -1.74", "O7 | -0.39 -1.79 3.21 | 0.00 0.00 0.00 | 0.00 0.00 | -1.73 -1.73", "O8 | -2.60 -0.54 3.27 | 0.00 -0.01 -0.02 | 0.00 0.00 | -1.72 -1.72", "Al8 | -3.54 0.84 2.44 | 0.00 0.00 0.01 | 0.00 0.00 | 2.59 2.59"]}, "curves_in_HSE06": {"columns": "x | Q in u½Å | the cell's energy in eV above its own minimum, of C_O–v_O(+3) | of C_O–v_O(+2). Brackets mark a point that the curve leaves out, as one charge's electrons are changing their state there or before it, and a dash one that wasn't obtained.", "points": ["-1.37 | -2.27 | 2.622 | 6.939", "-1.03 | -1.70 | 1.416 | 5.005", "-0.69 | -1.14 | 0.613 | 3.434", "-0.34 | -0.57 | 0.148 | 2.164", "0.00 | 0.00 | 0.000 | 1.194", "0.25 | 0.41 | 0.075 | 0.672", "0.50 | 0.83 | 0.294 | 0.299", "0.75 | 1.24 | 0.648 | 0.075", "1.00 | 1.66 | 1.130 | 0.000", "1.34 | 2.22 | 1.979 | 0.142", "1.70 | 2.82 | 3.072 | 0.603", "2.07 | 3.43 | (4.225) | 1.403", "2.45 | 4.07 | – | 2.601"]}, "host_crystal": {"primitive_cell_Å": ["-4.7596 0.0000 0.0000", "2.3798 -4.1219 0.0000", "-2.3798 1.3740 4.3321"], "supercell_matrix": [[-2, -3, -1], [0, 2, -1], [3, 0, -1]], "nearest_image_Å": 12.7, "means_over_directions_in_r²SCAN": {"optical_permittivity": 3.1, "static_permittivity": 10.1, "mean_longitudinal_optical_phonon_meV": 108}, "masses_of_one_band_and_valley_in_HSE06": {"electron": {"density_of_states": 0.38, "harmonic_mean": 0.38}, "hole": {"density_of_states": 2.1, "harmonic_mean": 0.9}}}, "notes_on_the_results": {"notes_with_values_in_HSE06_unless_they_name_another_method": ["In C_O–v_O(+3), C has left its site.", "C_O–v_O(+3) is never the lowest charge (a negative U), by at least 0.03 eV: +4 and +2 are equal at 2.19 eV from the valence band's edge.", "In C_O–v_O(+2), C has left its site."]}, "run_times": ["HSE06 relaxation and search for lower electronic states in our DFT code, 3 runs (189 atoms): 19 to 25 s each on one H100.", "HSE06 in our DFT code: both charges' relaxations, the points of both curves, and the searches for lower electronic states (189 atoms): 137 s on one H100.", "HSE06 relaxation of the perfect supercell, and band edges in the primitive cell, in our DFT code (190 atoms): 22 s on one H200.", "HSE06 electron–phonon couplings with the band edges in our DFT code (189 atoms): 128 s on one H100.", "DD-r²SCAN in our DFT code: both charges' relaxations, the points of both curves, and the searches for lower electronic states (189 atoms): 187 s on one H100.", "DD-r²SCAN relaxation of the perfect supercell, and band edges in the primitive cell, in our DFT code (190 atoms): 14 s on one H200.", "HISS in our DFT code: both charges' relaxations, the points of both curves, and the searches for lower electronic states (189 atoms): 190 s on one H100.", "HISS relaxation of the perfect supercell, and band edges in the primitive cell, in our DFT code (190 atoms): 28 s on one H200.", "r²SCAN in our DFT code: both charges' relaxations, the points of both curves, and the searches for lower electronic states (189 atoms): 607 s on 32 vCPUs (AMD EPYC 9755).", "r²SCAN relaxation of the perfect supercell, and band edges in the primitive cell, in our DFT code (190 atoms): 12 s on 32 vCPUs (AMD EPYC)."]}